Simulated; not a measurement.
{"property": "XPS core-level shifts at a defect", "host": "bixbyite Y₂O₃", "formula": "Y2O3", "space_group": "Ia-3", "defect": "Bi on a site of Y", "symbol": "Bi_Y(-2)", "charge": -2, "series": ["Core-level shifts of Bi in bixbyite Y₂O₃", "Core-level shifts of the host's atoms around a guest on a site of Y in bixbyite Y₂O₃"], "method": "Every value is calculated by DFT, and not measured, in the plane-wave PAW program VASP 6.6.1. The cell has 160 sites, on a lattice from r²SCAN in our DFT code, with one mean-value k-point, a cutoff of 410 eV and the PAW files Bi_d, O and Y_sv. The start is the lowest state of this charge in an earlier search of many sites, shapes and spins, in r²SCAN and HSE06. Its relaxation is in the meta-GGA r²SCAN, as a closed shell. That state's bonds, charges and core levels are used to choose at most three atoms, within 5.5 Å of the defect. On that structure, r²SCAN, the screened hybrid HSE06 and the GGA PBEsol give each one's binding energy as the difference of two total energies (ΔSCF), without and with a whole core hole. Its electron leaves the cell, the valence electrons relax, and the atoms and the other core electrons are held. The hole has no spin, and there is no spin–orbit coupling. Such an energy holds a constant of the PAW file, so only its shift is given, from a reference in the same supercell. Our own code aligns each cell with the perfect one by its far atoms' core levels, and takes out the potential of a charged defect's images, as Kumagai and Oba's point charges (Phys. Rev. B 89, 195205) in the crystal's calculated static permittivity. Bader charges are from critic2, with the smooth valence density summed in the whole density's basins, so they can differ from all-electron ones. The warm-ups start from neutral atoms' density, which in a charged cell draws a harmless warning from VASP's mixer (BRMIX).", "definitions": "A positive shift is to a higher binding energy. It's that between two peaks of one sample, with one Fermi level, in the limit of few defects. A defect that moves the Fermi level also moves all the peaks together, which isn't counted. A charged defect's own potential is counted, with no screening by free carriers or by a nearby defect of the other sign. The initial-state part is from the Kohn–Sham core level in the ground state, and the screening part is the rest, which is negative where the electrons screen the hole better than at the reference. The final state is the one that an SCF with a closed shell reached, and there are no satellites, widths or intensities. Few atoms lie beside a dilute defect, so a shift doesn't show that its peak could be seen. A small v is a vacancy.", "lab_check": "This method missed its lab check, whose mark was a mean miss of 25%. On 36 shifts of a host's atom with one or two known bonds changed, r²SCAN's mean miss was 0.63 eV, or 56% of the measured shifts' mean size (59% in HSE06 and 52% in PBEsol). Of the 34 that were measured at 0.3 eV or more, it gave 33 the right sign and 1 almost no shift, but it gave the smaller shift of Si–H in silicon the wrong sign. All are lines of O, C, Si, Ge or As, so no metal's line was checked, and none was measured at a lone defect in a bulk crystal. They are of the same bond at a surface, at an interface or in a film, where its strain, screening and charge differ. Our shift was too large in 13 of the 14 where our defect was charged (mostly O–H), and too small in 15 of the 22 where it was neutral. On 6 shifts between two forms of a guest, mostly in heavily doped or implanted samples, r²SCAN's mean miss was 2.55 eV (89%), with every sign right. Most of that miss is from two shifts in SiO₂ between forms of opposite charge, which it made about 2.5 times too large.", "known_error": "In our tests in r²SCAN, a cell about twice as large moved 35 shifts at 16 charged defects by a mean 0.02 eV (1.5% of their mean size) and at most 0.08, and 12 shifts at 6 neutral ones by a mean 0.04 eV (6%) and at most 0.15, at a deep defect in silicon. A cutoff of 600 eV with harder PAW files for the light elements moved 20 shifts by a mean 0.01 eV (0.7%). Like atoms' core levels in the perfect cells differ by up to 0.04 eV, and mostly by under 0.01, so a shift of under 0.1 eV means little. Searching 47 defects again, with three times the random moves, found a state that was over 0.1 eV lower at 5 of their 154 stable charges (3%), all in oxides.", "notes": ["Bi's PAW file holds its 5s and 5p shells frozen. It wasn't tested, but in our tests on gas molecules such files made W's and Pt's 4f shifts 31 and 4% larger than all-electron ΔSCF's in PySCF."], "lines": [{"line": "Bi 4f", "atom": "Bi1", "which": "the defect's own Bi", "neighbours_in_r²SCAN": "4 O at 2.25 to 2.71 Å", "Bader_charge_in_r²SCAN_e": 0.72, "against": "the line of Bi_Y(0) in the same crystal", "shift_eV": {"r²SCAN": -2.02, "HSE06": -2.13, "PBEsol": -1.88}, "agreement_between_methods": "The three methods agree on the sign. They span 0.25 eV, or 12% of their mean size.", "parts_in_r²SCAN_eV": {"initial_state": -1.75, "screening": -0.27}, "alignment_and_images_included_in_r²SCAN_eV": -0.46, "reference_sites_in_r²SCAN": [{"neighbours": "6 O at 2.37 Å", "Bader_charge_e": 1.89}]}, {"line": "O 1s", "atom": "O4", "which": "the O whose bonds the defect changes most, or one of several such, which is on or near a site of its own, 2.5 Å from the nearest part of the defect", "neighbours_in_r²SCAN": "3 Y at 2.15 to 2.26 Å and 1 Bi at 2.46 Å", "Bader_charge_in_r²SCAN_e": -1.42, "against": "the line of O in the perfect crystal", "shift_eV": {"r²SCAN": -1.02, "HSE06": -1.04, "PBEsol": -0.94}, "agreement_between_methods": "The three methods agree on the sign. They span 0.10 eV, or 10% of their mean size.", "parts_in_r²SCAN_eV": {"initial_state": -0.79, "screening": -0.23}, "alignment_and_images_included_in_r²SCAN_eV": -0.37, "reference_sites_in_r²SCAN": [{"neighbours": "4 Y at 2.25 to 2.33 Å", "Bader_charge_e": -1.47}]}, {"line": "O 1s", "atom": "O7", "which": "of the O at and around the defect, the one with the largest initial-state shift, which is on or near a site of its own, 3.4 Å from the nearest part of the defect", "neighbours_in_r²SCAN": "3 Y at 2.13 to 2.23 Å", "Bader_charge_in_r²SCAN_e": -1.43, "against": "the line of O in the perfect crystal", "shift_eV": {"r²SCAN": -1.31, "HSE06": -1.35, "PBEsol": -1.24}, "agreement_between_methods": "The three methods agree on the sign. They span 0.11 eV, or 8% of their mean size.", "parts_in_r²SCAN_eV": {"initial_state": -1.23, "screening": -0.08}, "alignment_and_images_included_in_r²SCAN_eV": -0.36, "reference_sites_in_r²SCAN": [{"neighbours": "4 Y at 2.25 to 2.33 Å", "Bader_charge_e": -1.47}]}], "structure_in_r²SCAN": {"shape": "One Bi lies 0.70 Å from a 6-fold site of Y, with 4 O at 2.25 to 2.71 Å. The site of Y that holds Bi is of kind 2 of 2, which has 6 O at 2.25 to 2.33 Å in the perfect crystal.", "largest_force_eV_per_Å": 0.03, "triplet_above_the_closed_shell_at_this_structure_and_k_point_eV": 1.74, "nearest_and_most_shifted_atoms": {"columns": "atom, x, y and z (Å from the defect's middle), Bader charge (e), and initial-state shift (eV; Bi 4f, O 1s and Y 3d) from its own site in the perfect crystal, or for one of the defect's own atoms from its reference", "rows": ["Bi1 0.000 0.000 0.000 +0.72 -1.75", "O2 1.302 0.633 -1.717 -1.40 -0.37", "O3 1.280 -1.644 0.922 -1.40 -0.30", "O4 -1.538 1.076 1.587 -1.42 -0.79", "O5 -1.719 1.244 -1.677 -1.44 -0.66", "O6 -1.827 -2.169 1.136 -1.44 -0.94", "O7 -1.470 -2.029 -2.245 -1.43 -1.23", "Y8 -0.021 2.509 2.265 +2.15 -0.57", "Y9 2.532 2.171 -0.636 +2.16 -0.48", "Y10 2.538 -0.400 2.294 +2.16 -0.47", "Y11 -2.754 2.189 0.044 +2.19 -0.53", "Y12 -0.073 1.875 -3.024 +2.19 -0.57", "Y13 -0.101 -2.799 2.339 +2.19 -0.56", "Y14 -2.786 -0.526 2.305 +2.20 -0.74", "O15 1.084 0.937 3.441 -1.47 -0.48", "O16 1.596 3.472 0.933 -1.47 -0.58", "Y17 -2.702 -0.424 -2.918 +2.20 -0.63", "Y18 -2.682 -3.059 -0.689 +2.20 -0.59", "Y19 -0.096 -3.466 -3.000 +2.19 -0.62"]}, "references": {"Bi_Y(0)": "One Bi lies on a 6-fold site of Y, with 6 O at 2.37 Å. The site of Y that holds Bi is of kind 1 of 2, which has 6 O at 2.28 Å in the perfect crystal."}, "primitive_cell_Å": ["5.3045 5.3045 5.3045", "5.3045 -5.3045 -5.3045", "-5.3045 5.3045 -5.3045"], "supercell_matrix": [[-1, 1, 0], [0, -1, 1], [1, 2, 1]], "nearest_image_Å": 15}, "run_times": ["r²SCAN relaxation in VASP, with core levels and a triplet's single point, 2 runs (160 atoms): 1,184 to 1,584 s each on 16 vCPUs (AMD EPYC).", "r²SCAN relaxation of the perfect cell in VASP, with core levels and Bader charges (160 atoms): 566 s on 16 vCPUs (AMD EPYC).", "r²SCAN single point in VASP, and its Bader charges in critic2, 3 runs (160 atoms): 499 to 907 s each on 16 vCPUs (AMD EPYC, Intel Xeon).", "r²SCAN single points without a core hole and with each, in VASP, from a semilocal warm-up, 3 runs (160 atoms): 647 to 1,119 s each on 16 vCPUs (AMD EPYC, Intel Xeon).", "HSE06 single point without a core hole, in VASP, from a semilocal warm-up, 3 runs (160 atoms): 3,089 to 4,239 s each on 16 vCPUs (AMD EPYC).", "HSE06 single point with a core hole, in VASP, from a semilocal warm-up, 5 runs (160 atoms): 2,421 to 4,084 s each on 16 vCPUs (AMD EPYC, Intel Xeon).", "PBEsol single points without a core hole and with each, in VASP, from a semilocal warm-up, 3 runs (160 atoms): 494 to 1,392 s each on 16 vCPUs (AMD EPYC).", "PBEsol single point without a core hole, in VASP, from a semilocal warm-up (160 atoms): 256 s on 16 vCPUs (AMD EPYC)."]}